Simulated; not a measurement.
{"formula": "Ba2RuIrSi2", "space_group": "P-4m2", "property": "magnetic ground state among collinear orders", "method": {"name": "r²SCAN+rVV10", "program": "dft", "known_error": "On metals with no moment on V to Ni or in an f shell in our tests, it told rightly whether a magnet has a net moment or is an antiferromagnet in 4 of 7, gave moments to 7 of 18 that have no magnetic order, and made weak magnets' moments several times too large. Its competing phases and elements may have used any of our builds. Put on one zero, their energies agreed within 0.13 meV per atom in nine of ten, but about one magnetic run in fifty ended in another state."}, "notes": ["The moments are spins alone, and a site's is that within a sphere whose radius is about 0.4 of its atom's shortest bond.", "The values with spin–orbit coupling rest on a further run, with no atom moved and the spins started along c. All the others leave it out.", "The polarisation is averaged over about 0.1 eV.", "r²SCAN+rVV10 can give a metal moments that are too large, or that the real one lacks, and can choose the wrong order."], "caution": "Some of these results are doubtful; see the notes after them.", "structure": {"cell": {"a": 4.198, "c": 9.465}, "sites": [["Ba", "2g", 0, 0.5, 0.2906], ["Ru", "1a", 0, 0, 0], ["Ir", "1b", 0.5, 0.5, 0], ["Si", "2g", 0, 0.5, 0.8828]], "relaxed_in": "r²SCAN+rVV10", "starting_structure": "a calculated one from the Open Quantum Materials Database"}, "values": {"magnetic_order": "ferromagnetic", "kind_of_order_is_decided_in_this_method": false, "net_moment_μB_per_formula_unit": 0.69, "magnetisation_T": 0.048, "site_moments_μB": {"Ba": 0.07}, "spin_polarisation_at_fermi_level_percent": 46, "with_spin_orbit": {"net_spin_moment_μB_per_formula_unit": 0.77}, "without_it_on_the_same_k_points": {"net_spin_moment_μB_per_formula_unit": 0.81}, "list_of_orders": [{"order": "parallel spins", "energy_meV_per_magnetic_atom": 0}, {"order": "no moments", "energy_meV_per_magnetic_atom": 32}]}, "ground_state": {"method": "r²SCAN+rVV10", "program": "dft", "energy_above_hull_meV_per_atom": 0}, "notes_on_the_results": {"notes": ["A rougher run with slight opposed spins ended close enough in energy to parallel spins that those may not be the lowest, so the kind of order isn't decided.", "By their coarse meshes of k-points, the list's energies can be several meV off.", "This is the lowest state found from seven collinear starts. The list's distances and energies, per Ba, are from rougher runs with fewer k-points, on the structure relaxed from parallel spins. With the two compared states relaxed and with the full k-points, the best other state lies 30 meV per Ba higher. Most of the moment lies outside the spheres of the atoms that count as magnetic, so these energies aren't couplings between those atoms' spins. One rougher run, whose opposed spins are slight within the atomic spheres, ended 9.6 meV per Ba above parallel spins, and isn't counted among the other states. So parallel spins may lead by less or not at all."]}}